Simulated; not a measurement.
{"formula": "Na2In2GeSe6", "space_group": "Cc", "property": "the band gap in LAK, TASK, mTASK or HLE17, semilocal stand-ins for a hybrid", "method": {"name": "a meta-GGA made for gaps, starting from the crystal as relaxed in r²SCAN+rVV10", "program": "VASP 6.6.1", "settings": {"functional": "mTASK"}, "run_in": "mTASK", "in_general": "Each meta-GGA is self-consistent on the ground state's structure and magnetic order, without spin–orbit coupling. Against measured gaps, our mean signed errors for s–p semiconductors and for insulators over 4.5 eV were: TASK +0.1 and −0.5 eV, mTASK +0.4 and +0.5, LAK −0.2 and −2.4, HLE17 −0.3 and −1.7, and r²SCAN −0.6 and −2.5. All were low for oxides with empty d shells, and TASK averaged −0.7 in oxides and fluorides. VASP gives the levels, and our own scripts find the band edges. Any check in GPAW calls Libxc through a wrapper of our own for LAK and HLE17, and makes some of its PAW files afresh."}, "values": {"band_gap_in_mTASK_in_eV": 2.69, "excess_of_the_least_direct_gap_over_the_band_gap_in_mTASK_in_eV": 0}, "structure": {"cell": {"a": 12.725, "b": 8.096, "c": 12.822, "beta": 108.9}, "sites": [["Na", "4a", 0, 0.0763, 0], ["Na", "4a", 0.2184, 0.3052, 0.67], ["In", "4a", 0.0364, 0.4209, 0.3135], ["In", "4a", 0.3513, 0.0644, 0.0087], ["Ge", "4a", 0.2903, 0.226, 0.2551], ["Se", "4a", 0.0185, 0.2758, 0.4854], ["Se", "4a", 0.2103, 0.0038, 0.8112], ["Se", "4a", 0.213, 0.2578, 0.0636], ["Se", "4a", 0.25, 0.4603, 0.3461], ["Se", "4a", 0.4143, 0.2005, 0.6268], ["Se", "4a", 0.4847, 0.235, 0.2999]], "relaxed_in": "r²SCAN+rVV10", "starting_structure": "a measured one from the Crystallography Open Database"}, "notes_on_the_results": {"notes": ["Band gap in mTASK, by VASP, on the structure that r²SCAN+rVV10 gave: 2.69 eV, direct, at Γ.", "Band gap in r²SCAN+rVV10 itself, by our DFT code in the ground state: 1.82 eV, indirect, from a point near k = (0, 0.17, 0) to Γ. Here k is in the reciprocal axes of the conventional cell."]}, "run_times": {"this_calculation": ["VASP, mTASK ground state and band-edge search (22 atoms, 18 k-points): 54 min on 16 vCPUs (Intel Xeon)."]}}